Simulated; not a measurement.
{"formula": "Ta2NiS5", "space_group": "Cmcm", "property": "relaxed structure and ground state", "method": {"name": "PBEsol", "program": "VASP 6.6.1", "in_general": "The crystal is relaxed with density functional theory in VASP, a plane-wave PAW code, using PBEsol, a GGA functional, with spin. DFT starts from a learned potential's guess (PET-MAD or PET-OMat) where that lies near the starting structure, and from the starting structure too where the guess goes far. A few collinear magnetic orders are tried wherever a moment survives, and the relaxation keeps the starting symmetry unless such an order lowers it. All this is at 0 K, for perfectly ordered crystals, without zero-point energy, spin–orbit coupling, a Hubbard U or long-range dispersion forces. VASP gives the energies, forces and stresses, and our own optimiser moves the atoms and the cell, with the stress corrected for the finite cutoff."}, "structure": {"cell": {"a": 3.353, "b": 12.379, "c": 14.947}, "sites": [["Ni", "4c", 0, 0.198, 0.25], ["Ta", "8f", 0, 0.2788, 0.6068], ["S", "4c", 0, 0.8167, 0.25], ["S", "8f", 0, 0.0848, 0.1367], ["S", "8f", 0, 0.3522, 0.0503]], "relaxed_in": "PBEsol", "starting_structure": "a calculated one from the Materials Project", "before_relaxation": {"space_group": "Cmcm", "cell": {"a": 3.43, "b": 12.67, "c": 15.162}, "sites": [["Ni", "4c", 0, 0.1992, 0.25], ["Ta", "8f", 0, 0.2782, 0.609], ["S", "4c", 0, 0.8138, 0.25], ["S", "8f", 0, 0.0904, 0.1361], ["S", "8f", 0, 0.3467, 0.0501]]}}, "values": {"volume_Å3_per_atom": 19.39, "density_g_per_cm3": 6.22, "formation_energy_eV_per_atom": -0.979, "band_gap_eV": 0.0, "magnetic_order": "none"}, "notes_on_the_results": {"notes": ["Relaxed Ta₂NiS₅: space group Cmcm, 16 atoms in the primitive cell, 19.39 Å³ per atom, 6.22 g/cm³", "Neighbours: Ni has 4 S (2 at 2.20 and 2 at 2.23 Å) and 4 Ta at 2.73 Å [NiS₄ tetrahedron, angles 98 to 115°]. Ta has 6 S at 2.42 to 2.52 Å and 2 Ni at 2.73 Å [TaS₆ octahedron, angles 85 to 100°]. S1 has 2 Ni at 2.23 Å and 2 Ta at 2.45 Å. S2 has 1 Ni at 2.20 Å and 2 Ta at 2.42 Å. S3 has 3 Ta (2 at 2.48 and 1 at 2.52 Å). The shortest Ni–Ni distance is 3.35 Å and Ta–Ta 3.35 Å.", "The strongest bonds, judged by their lengths, form layers, and the shortest contact between those is S–S at 3.57 Å.", "Formation energy: −0.979 eV per atom, from ferromagnetic fcc Ni (space group Fm-3m), bcc Ta (space group Im-3m) and orthorhombic S₈ (space group Fddd).", "Magnetism: no moments. No lower state came from starting with parallel or opposed spins.", "Band gap (PBEsol): none, as the valence and conduction bands overlap, by at least 0.18 eV. The density of states at the Fermi level, averaged over about 0.1 eV, is 0.20 per eV per atom."]}, "run_times": {"this_calculation": ["VASP, PBEsol single point, 8 runs (light settings): from 5.0 min (16 atoms, 24 k-points, spin-polarised) to 49 min (32 atoms, 48 k-points, spin-polarised) on 32 vCPUs, summing to 2.9 h.", "The learned potential PET-OMat, finite-difference Hessian to precondition DFT's relaxation, 3 runs (16 atoms): 9 to 14 s each on 4 vCPUs (AMD EPYC), summing to 33 s.", "VASP, PBEsol relaxation, 3 runs (16 atoms): from 20 min (80 k-points, 9 steps) to 45 min (160 k-points, 10 steps) on 32 vCPUs, summing to 98 min.", "VASP, PBEsol single point with band energies (16 atoms, 160 k-points, bands at 460 k-points): 24 min on 32 vCPUs (AMD EPYC).", "Together these used 157 vCPU-hours."]}}